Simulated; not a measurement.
{"formula": "BaPdBiSb", "space_group": "Cmcm", "property": "electric field gradients and quadrupole couplings", "method": {"name": "r²SCAN+rVV10", "program": "our DFT code", "known_error": "In our tests on 74 crystals, 83 quadrupole couplings of various elements lay typically 10% from the measured ones, and within 25% four times in five, though small ones can be far off."}, "notes": ["The gradients are for atoms at rest. Vzz is the tensor's principal value of largest size. A coupling is the size of eQVzz/h, for the isotope's tabulated quadrupole moment Q (Stone, IAEA, INDC(NDS)-0833, 2021, and for Bi arXiv:2503.19488). The gradients are calculated with harder PAW data than usual, which can change the gradients at elements other than Bi by about a tenth.", "Spin–orbit coupling is left out, which can move the gradients at and beside Bi and Sb. In our tests it moved some heavy elements' by next to nothing, and Bi's in Bi₂Se₃ by over half.", "The gradient at Pd is what is left of large parts that cancel. In our repeats of gradients over 0.3 × 10²¹ V/m² that passed our other checks, our DFT code's and VASP's sizes differed by over a quarter at 3 of 36 sites of Pd and 12 of 55 of Pt."], "caution": "Some of these results are doubtful; see the notes after them.", "structure": {"cell": {"a": 4.947, "b": 18.883, "c": 5}, "sites": [["Ba", "4c", 0, 0.1041, 0.25], ["Pd", "4c", 0, 0.3201, 0.25], ["Bi", "4c", 0, 0.7494, 0.25], ["Sb", "4c", 0, 0.4593, 0.25]], "relaxed_in": "r²SCAN+rVV10", "starting_structure": "a calculated one from the Open Quantum Materials Database"}, "values": {"sites": {"Ba": {"Vzz_1e21_V_per_m2": 1.94, "asymmetry": 0.36, "isotope": "137Ba", "quadrupole_coupling_size_MHz": 11.1, "highest_NQR_line_MHz": 5.65}, "Pd": {"Vzz_1e21_V_per_m2": 2.13, "asymmetry": 0.68, "isotope": "105Pd", "quadrupole_coupling_size_MHz": 34.0, "highest_NQR_line_MHz": 9.47}, "Bi": {"Vzz_1e21_V_per_m2": -47.6, "asymmetry": 0.05, "Vzz_axis": "along b", "isotope": "209Bi", "quadrupole_coupling_size_MHz": 485, "highest_NQR_line_MHz": 80.9}, "Sb": {"Vzz_1e21_V_per_m2": 33.7, "asymmetry": 0.65, "isotope": "121Sb", "quadrupole_coupling_size_MHz": 442, "highest_NQR_line_MHz": 124}}}, "ground_state": {"method": "r²SCAN+rVV10", "program": "our DFT code", "energy_above_hull_meV_per_atom": 17, "magnetic_order": "none"}, "notes_on_the_results": {"notes": ["By Löwdin's projections, Bi's p orbital along the axis of Vzz holds 1.25 electrons, and the two across it 1.03 each on average. These counts move charge from anions to cations, so they compare only between sites with like neighbours, and to about 0.03 electron. In our tests such counts followed large changes of a gradient, but not always those of about 10%.", "At Ba, Pd and Sb, a coarser mesh of k-points may change the gradient by up to a quarter, or by 0.04 × 10²¹ V/m² where it is small."]}, "run_times": {"this_property": ["Our DFT code, r²SCAN+rVV10 single point with electric field gradients, 2 runs (8 atoms, 800 eV cutoff): 41 s (800 k-points) and 98 s (1,728 k-points) on 16 vCPUs (AMD EPYC).", "Our DFT code, r²SCAN+rVV10 single point (8 atoms, 384 k-points): 15 s on 16 vCPUs (AMD EPYC).", "Together these used 41 vCPU-minutes."]}}